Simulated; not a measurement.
{"formula": "(NH4)2Cu3(PO3F)4", "space_group": "P2_1/c", "property": "band gap and magnetic moments under pressure", "method": {"name": "r²SCAN+rVV10, from cells of slightly less and more volume with the shape and atoms relaxed, at 0 K", "program": "dft", "known_error": "In our tests of r²SCAN on nine mostly stiff crystals without moments, the gap's dE/d ln V was on average 1.0 eV from the measured one and its dE/dP 7 meV per GPa, though a soft crystal's error per GPa can be many times that, and those tests say nothing of a magnet's slopes."}, "notes": ["Its molecules, chains or layers are only weakly bound to one another, so the modulus, and any slope per GPa, is rough.", "The remaining notes are on the crystal's structure and ground state.", "Without a U, the gap in r²SCAN+rVV10 of a compound with moments on an open d shell can be several times too narrow.", "r²SCAN+rVV10 can choose the wrong magnetic order, or give one to a crystal that really has none."], "caution": "Some of these results are doubtful; see the notes after them.", "values": {"gap_slope_with_pressure_meV_per_GPa": 4.2, "gap_slope_with_log_volume_eV": -0.16, "least_direct_gap_slope_with_log_volume_eV": -0.2, "log_moment_slope_with_log_volume": 0.0, "hydrostatic_bulk_modulus_GPa": 38.7}, "structure": {"cell": {"a": 7.679, "b": 9.453, "c": 9.111, "beta": 95.11}, "sites": [["N", "4e", 0.3723, 0.0404, 0.323], ["H", "4e", 0.2872, 0.1115, 0.3642], ["H", "4e", 0.3149, 0.004, 0.2226], ["H", "4e", 0.3807, 0.5434, 0.8948], ["H", "4e", 0.4905, 0.0853, 0.3068], ["Cu", "2a", 0, 0, 0], ["Cu", "4e", 0.1175, 0.645, 0.1818], ["P", "4e", 0.1084, 0.1916, 0.615], ["P", "4e", 0.3248, 0.6776, 0.4811], ["O", "4e", 0.0317, 0.161, 0.1465], ["O", "4e", 0.0535, 0.08, 0.7164], ["O", "4e", 0.0926, 0.1634, 0.4502], ["O", "4e", 0.2277, 0.5632, 0.5586], ["O", "4e", 0.275, 0.6728, 0.0231], ["O", "4e", 0.3285, 0.6579, 0.3165], ["F", "4e", 0.312, 0.2095, 0.6506], ["F", "4e", 0.4827, 0.1563, 0.9514]], "relaxed_in": "r²SCAN+rVV10", "starting_structure": "a measured one from the Crystallography Open Database"}, "ground_state": {"method": "r²SCAN+rVV10", "program": "dft", "energy_above_hull_meV_per_atom": 0, "band_gap_eV": 1.58, "magnetic_order": "antiferromagnetic"}, "notes_on_the_results": {"notes": ["With 2% less and more volume (steps of 0.02 in ln V), and the shape and atoms relaxed, in the same magnetic order, the pressure changes by +0.86 and −0.69 GPa, which is a bulk modulus of 38.7 GPa. Each 1% of volume changes a by 0.62%, b by 0.19% and c by 0.15%, and the angles too.", "The r²SCAN+rVV10 gap changes by +5 meV when squeezed and by −2 meV when stretched, so dE/d ln V is −0.16 eV and dE/dP is 4.2 meV per GPa. The two sides differ, so that slope is rough.", "The least direct gap changes by +5 meV when squeezed and by −3 meV when stretched, so its dE/d ln V is −0.20 eV and its dE/dP is 5.2 meV per GPa.", "The integral of the spin density's size, which is 0.09 μB per atom, changes by 0.00% when squeezed and by 0.00% when stretched, so d ln m/d ln V is 0.00.", "A slope of under 1 eV in the volume is within the method's error, so even its sign is unsure."]}, "run_times": {"this_property": ["r²SCAN+rVV10 relaxation in a fixed cell, 9 runs (66 atoms, 60 k-points, spin-polarised): from 2.8 min (5 steps) to 8.1 min (8 steps) on 16 vCPUs, summing to 51 min.", "r²SCAN+rVV10 single point with band energies, 3 runs (66 atoms, 60 k-points, spin-polarised): from 1.9 min to 2.5 min (both of those: bands at 81 k-points) on 16 vCPUs, summing to 6.8 min.", "Together these used 15 vCPU-hours."]}}